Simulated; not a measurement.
{"defect": "a dangling bond on Si, backed by three Si", "passivant": "H", "place": "0.6 Å into the Si from interface 1, the upper (001) face of Si under SiO₂", "stack": "HfO₂/SiO₂ on Si(001)", "series": ["one dangling bond's passivants (at H104, a dangling bond on Si, backed by three Si) in a stack of HfO₂/SiO₂ on Si(001), by the passivant", "H on the dangling bonds in a stack of HfO₂/SiO₂ on Si(001)", "H, at the dangling bond that H104 leaves in a stack of HfO₂/SiO₂ on Si(001), and in stacks of the same bonding, by the channel's share of Ge"], "model": "The clean cell has 289 atoms and is 10.9 × 10.9 Å in the plane. It repeats 16 Å of Si, 6 Å of amorphous SiO₂, 10 Å of amorphous HfO₂ and 6 Å of amorphous SiO₂, with no vacuum. The cell is a periodic stack of 16 Å of Si(001), at its own r²SCAN lattice in the plane, and 10 Å of amorphous HfO₂, of about 9.5 g/cm³, with 6 Å of amorphous SiO₂ between them on each side. The channel's two faces have 24 Si–O and 4 Si–H bonds, and 2 Si–Si between their own atoms. The film has just enough oxygen to close every shell. The learned potentials NEP89 and PET-MAD melted the film and cooled it over about 160 ps, with restraints that kept the faces' chosen bonds, the layers and a small dipole, and kept it from crystallising. It was chosen from several such quenches for a clean gap and a weak field in the channel, in r²SCAN. r²SCAN made and undid 24 defects in it, to let it settle, and relaxed its atoms and its period. A real interface has many local structures, and this is only one model.", "method": "Plane-wave PAW DFT in our DFT code, with waves that fade out about a cutoff of 510 eV and end at 561, the one k-point (¼, ¼, ¼) and 0.01 eV of Gaussian smearing. The meta-GGA r²SCAN and the screened hybrid HSE06 each relaxed all the atoms, at a fixed lattice. The learned potential PET-MAD, which knows no charge, relaxed 11 starts of the bare defect and 13 with the passivant, and proposed their forms. Rough neutral single points, and then the relaxed states' orbitals, suggested which charges could be stable with the Fermi level between about -1.6 and 2.7 eV on HSE06's scale below. No charge past ±4 was tried, nor past ±2 in a cell that differs from the clean one only by an O atom or an added H. r²SCAN relaxed the likeliest forms, and any that were built by rule, with the charge +1, 0 or −1 when bare and 0 with the passivant. In each charge that the passivated one held, it also relaxed any new form among the lowest two that another learned potential found from those forms and 32 or more distortions. HSE06 relaxed the lowest of them, and further starts. Each charge's lowest state was then solved again with a free spin and a search for lower electronic states. A charge counts only if it stays at the defect, and its periodic images are removed by this study's own solution of Komsa and Pasquarello's model for layered dielectrics. The single points are only of the charges that HSE06 holds. So small a cell can't show a shallow level. A layer's band edges are calculated apart, in the same functional on a k-mesh, and lined up by the potential at its inner atoms. They are the bulk material's, and lack a thin layer's confinement, though a monolayer's are those of the lone sheet. A crystal's have r²SCAN's shift from spin–orbit coupling, which nothing else has, and a glass's lie in the tails of its bands. No energy has vibrations or temperature.", "known_errors": "Against 10 measured activation energies of H₂'s reaction with dangling bonds and of the H's loss, with zero-point terms, HSE06 was 0.35 eV off on average (16% of their size). That missed our marks, but beat predicting no change between like cases. The others' mean misses were: HISS 0.36 eV (17%), r²SCAN 0.39 eV (18%). At the Si and Ge of a channel, its barriers counted from H₂ in the gas were on average 0.33 eV too low (21%), and its energies to free an H atom 0.48 eV too high (18%). Some of the measured barriers count from H₂ dissolved in the oxide, which could move that first error by 0.1 eV (6%) either way. Those are all in Si, SiGe, SiC or SiO₂, and no other material's, passivant's or step's energy was checked. r²SCAN's anharmonic X–H stretches were on average 2.6% from 12 measured ones, some of them on free surfaces. That failed our check, as it did no better between like cases than predicting no change. Against 10 measured levels of dangling bonds at Si and SiC under SiO₂, HSE06 was 0.58 eV off on average (28% of the gap). That failed our check, as it did no better between like cases than predicting no change. On Si its +1/0 levels were on average 0.31 eV too low (28%), and its 0/−1 levels 0.13 eV too high (12%). On SiC those of a C adatom over a second-layer C, which may not be the measured centre, were 2.01 eV too high (62%). Against 46 measured levels of main-group defects in bulk crystals, placed in the middle of such stacks' channels, HSE06 gave a value for 43, and was 0.13 eV off on average (7% of the gap). That missed our marks, but beat predicting no change between like cases. Against 24 measured levels of transition metals placed likewise, HSE06 was 0.18 eV off on average (13% of the gap). That passed our check. Against 9 measured levels in insulators, which are less surely assigned, HSE06 gave a value for 7, and was 0.54 eV off on average (8% of the insulator's calculated gap), mostly too low. That missed our marks, but beat predicting no change between like cases. Against 36 measured valence offsets at insulators, HSE06 was 0.73 eV off on average (36% of their size), mostly too low. That missed our marks, but beat predicting no change between like cases. HSE06's isotropic hyperfine couplings were a median of 22% from 9 measured ones. That missed our marks, but beat predicting no change between like cases. This stack's HSE06 barrier for holes from Si into amorphous SiO₂, as a mean over its interfaces, is 0.61 eV (14%) under the median of 4 laboratories' measurements. This stack's HSE06 barrier for holes from amorphous HfO₂ into amorphous SiO₂, as a mean over its interfaces, is 0.54 eV (53%) under the median of 2 laboratories' measurements. This stack's HSE06 barrier for electrons from the valence edge of Si into amorphous SiO₂, as a mean over its interfaces, is 0.63 eV (15%) under the median of 2 laboratories' measurements. A 4×4 k-mesh moved r²SCAN's formation energies of seven defects by up to 0.03 eV (about 1%) in a stack on Si that is 12 Å wide, and a Si vacancy's by 0.18 eV (about 5%) in one of 11 Å. The search for forms had one round unless the method says two, and it can miss a lower one, above all in a glass. After one round, a harder search put some charge over 0.1 eV lower in r²SCAN in 18 of 70 random defects, by 0.55 eV on average (19% of those formation energies) and up to 1.3. After two, a third round did so in 8 of 50 others, by 0.47 eV on average (23% of those formation energies) and up to 1.0. A state with fewer than two unpaired electrons had our DFT code's light search for lower electronic states, and its standard one lowered none of 180 such states. In 139 defects, VASP's r²SCAN levels on the same structures differed by 0.02 eV on average (0.8% of the first layer's HSE06 gap). In 73 cases drawn at random, a wider search from another seed found a passivated form over 0.1 eV lower in r²SCAN for 21, by up to 3.44 eV (74% of its binding energy). In 69 cases, VASP's r²SCAN binding energy on the same structures differed by 0.03 eV on average (0.5%).", "notes": ["The passivated site is the clean stack's own, which was built round this H.", "In each charge the search preferred forms in which the passivant stays as a cap on that atom. One with other bonds can be lower.", "The lone interstitial: In HSE06's charge +1 it brings the new bonds Si47–H290 and Si52–H290. In HSE06's charge −1 it brings the new bond Si52–H290.", "Bare: At a level outside the gap of Si, one of the two charges would in time give its carrier to those bands. It stays at the defect here, since this thin cell's gap is wider or its own atoms hold it.", "With the passivant: No other charge was run, as no form had an orbital at the defect that could take one in that range. This cell can't show a shallow level.", "With the passivant: The defect may have further levels in its own layer's wider gap, since a charge whose orbital lies in the bands of Si can't be kept on it here."], "conventions": "Edges, levels and orbitals count from each functional's own valence edge of Si, where that layer comes nearest to the bare defect, though a lone interstitial inside that layer counts from the edge at its own place. A built-in field makes that edge vary with depth, which moves any energy that changes the charge. A binding energy is what it takes to remove the passivant, and a reaction energy is negative where passivation gives energy off. An energy at an edge or at mid-gap has the Fermi level there in Si, and each defect in its lowest held charge. Atoms keep their numbers in the clean stack, added ones follow those, and z runs across the layers. Each near atom is at its periodic image nearest the defect, so a bond may cross the cell's edge. An IAO charge is an atom's charge in our DFT code's intrinsic atomic orbitals.", "band_edges_eV": {"HSE06": {"Si": {"valence": 0.0, "conduction": 1.13}, "amorphous SiO₂": {"valence": -3.96, "conduction": 3.52}, "amorphous HfO₂": {"valence": -3.2, "conduction": 2.36}}, "HISS": {"Si": {"valence": 0.0, "conduction": 1.41}, "amorphous SiO₂": {"valence": -4.45, "conduction": 4.1}, "amorphous HfO₂": {"valence": -3.63, "conduction": 2.73}}, "TASK": {"Si": {"valence": 0.0, "conduction": 1.0}, "amorphous SiO₂": {"valence": -3.73, "conduction": 4.77}, "amorphous HfO₂": {"valence": -2.93, "conduction": 2.39}}, "r²SCAN": {"Si": {"valence": 0.0, "conduction": 0.76}, "amorphous SiO₂": {"valence": -3.36, "conduction": 3.0}, "amorphous HfO₂": {"valence": -2.68, "conduction": 1.77}}, "G₀W₀ from HSE06, in the bulk crystal, on HSE06's scale, with no like correction to the defect's levels": {"known_error": "G₀W₀'s edges aren't shown to be better than the hybrids'. It has no vertex terms or vibrations, its gap of Si is 1.41 eV, or 26% over the 1.12 measured at room temperature, and a start from r²SCAN made seven crystals' gaps 6 to 15% narrower.", "Si": {"valence": -0.55, "conduction": 0.86}}}, "binding_energy_eV": {"against a free H atom": {"with both in charge 0": {"HSE06": 3.45, "HISS": 3.5, "r²SCAN": 3.46}, "at the valence edge": {"HSE06": 3.45, "HISS": 3.44, "r²SCAN": 3.46}, "at mid-gap": {"HSE06": 3.45, "HISS": 3.5, "r²SCAN": 3.46}, "at the conduction edge": {"HSE06": 3.14, "HISS": 3.25, "r²SCAN": 3.26}}, "against interstitial H, as found at one place 6.5 Å into the Si": {"at the valence edge, where HSE06 gives that the charge +1": {"HSE06": 2.02, "r²SCAN": 2.14}, "at mid-gap, where HSE06 gives that the charge +1": {"HSE06": 2.58, "r²SCAN": 2.52}, "at the conduction edge, where HSE06 gives that the charge −1": {"HSE06": 2.16, "r²SCAN": 2.32}}}, "reaction_energy_at_mid-gap_eV": {"exchanging atoms with H₂ molecules": {"HSE06": -1.19, "HISS": -1.24, "r²SCAN": -1.12}}, "effect on the gap of Si": {"bare, it has a deep level in the gap; with the passivant, it is neutral across the gap": ["HSE06", "HISS", "r²SCAN"]}, "lowest_held_charges_as_the_Fermi_level_rises_through_that_gap": {"bare": {"HSE06": ["0", "−1"], "HISS": ["+1", "0", "−1"], "TASK": ["0", "−1"], "r²SCAN": ["0", "−1"]}, "passivated": {"HSE06": ["0"], "HISS": ["0"], "r²SCAN": ["0"]}}, "charge_transition_levels_eV": {"bare": {"+1/0": {"HSE06": -0.01, "HISS": 0.06, "TASK": -0.33, "r²SCAN": -0.15}, "0/−1": {"HSE06": 0.82, "HISS": 1.16, "TASK": 0.51, "r²SCAN": 0.57}}, "passivated": "No deep level was found."}, "agreement_of_the_functionals": {"spread_of_the_binding_energy_at_mid-gap": "0.05 eV, or 1% of HSE06's binding energy", "all_give_the_reaction_with_the_elements_one_sign": true, "all_give_one_effect_on_the_gap": true}, "bare_at_mid-gap_in_HSE06": [{"charge": "0", "net_spin_moment_mu_B": 1, "atoms": [{"atom": "Si93", "bonds_angstrom": {"Si82": 2.348, "Si87": 2.359, "Si92": 2.415}, "bond_angles_degrees": [106.3, 110.8, 112.4], "iao_charge": -0.04, "iao_charge_in_the_clean_stack": 0.07}], "largest_move_of_a_host_atom_angstrom": {"within 5 Å": 0.1, "beyond": 0.01}, "hirshfeld_spins": {"Si93": 0.59}, "hyperfine_couplings_MHz": [{"atom": "Si93", "isotope": "Si-29", "isotropic": -263.8, "principal_values": [-401.1, -196.0, -194.4]}, {"atom": "Si79", "isotope": "Si-29", "isotropic": -51.1, "principal_values": [-55.6, -50.1, -47.5]}, {"atom": "Si74", "isotope": "Si-29", "isotropic": -46.0, "principal_values": [-52.2, -43.4, -42.3]}, {"atom": "Si92", "isotope": "Si-29", "isotropic": -9.6, "principal_values": [-19.6, -5.7, -3.5]}], "localised_orbitals": [{"eV": -0.34, "spin": "up", "filling": 1.0, "share_on_the_near_atoms": 0.62, "largest_shares": {"Si93": 0.33}}, {"eV": 1.13, "spin": "down", "filling": 0.0, "share_on_the_near_atoms": 0.7, "largest_shares": {"Si93": 0.38}}], "included_correction_for_periodic_images_eV": 0.0}], "passivated_in_HSE06": [{"charge": "0", "net_spin_moment_mu_B": 0, "atoms": [{"atom": "Si93", "bonds_angstrom": {"H104": 1.491, "Si82": 2.368, "Si87": 2.376, "Si92": 2.434}, "bond_angles_degrees": [104.3, 108.9, 109.6, 109.7, 111.1, 112.9], "iao_charge": 0.07, "iao_charge_in_the_clean_stack": 0.07}, {"atom": "H104", "bonds_angstrom": {"Si93": 1.491}, "iao_charge": -0.06, "iao_charge_in_the_clean_stack": -0.06}], "distances_across_the_defect_angstrom": {"Si93–H104": 1.49}, "largest_move_of_a_host_atom_angstrom": {"within 5 Å": 0.0, "beyond": 0.0}, "included_correction_for_periodic_images_eV": 0.0, "near_atoms_angstrom": {"Si93": [-0.14, -0.21, -0.7], "H104": [0.14, 0.21, 0.7], "Si82": [-0.96, 1.59, -2.0], "Si87": [1.77, -1.14, -1.78], "Si92": [-1.95, -1.84, -0.71], "O103": [-2.74, -1.95, 0.75], "O105": [2.93, 2.47, 0.58], "Si90": [-2.61, 2.79, -0.87], "O98": [-3.67, 1.67, -0.34], "Si79": [0.45, -2.43, -3.3], "O289": [2.23, 1.79, 3.04], "Si74": [-2.27, 0.36, -3.53], "Si84": [-0.98, -3.69, -1.88], "O120": [-2.58, 2.19, 2.64], "O214": [-3.27, -0.34, 2.76], "Si83": [-3.56, -1.01, -2.19], "O201": [1.42, -0.52, 4.06], "O220": [1.23, 3.82, 1.97], "Si251": [2.62, 3.0, 2.08]}}], "hydrogen's_vibrations_in_r²SCAN": {"charge": "0", "stretches_with_only_that_bond's_atoms_moving_per_cm": [{"bond": "Si93–H104", "length_angstrom": 1.492, "with_H": {"harmonic": 2163, "anharmonic_fundamental": 2093}, "with_D": {"harmonic": 1556, "anharmonic_fundamental": 1520}}], "harmonic_modes_of_its_H_with_all_other_atoms_held_per_cm": [590, 598, 2128], "their_zero_point_energy_eV": {"H": 0.206, "D": 0.145}}, "run_times": ["r²SCAN relaxation in our DFT code, 42 runs (288 to 290 atoms): 127 to 645 s each on 16 vCPUs (AMD EPYC, Intel Xeon).", "search of the defect's forms with the learned potential PET-MAD, 4 runs (288 to 290 atoms): 252 to 848 s each on 16 vCPUs (AMD EPYC).", "r²SCAN single point with a search for lower states in our DFT code, 8 runs (288 to 290 atoms): 179 to 723 s each on 32 vCPUs (AMD EPYC).", "r²SCAN rough single points on the proposed forms in our DFT code, 7 runs (288 to 290 atoms): 38 to 252 s each on 16 vCPUs (AMD EPYC).", "HSE06 relaxation in our DFT code, 5 runs (289 to 290 atoms): 290 to 1,132 s each on 32 vCPUs (AMD EPYC, Intel Xeon).", "HSE06 single point with a search for lower states in our DFT code, 2 runs (288 to 289 atoms): 74 to 76 s each on one H100.", "HSE06 relaxation in our DFT code, 6 runs (288 to 290 atoms): 24 to 62 s each on one H200.", "HSE06 single point with a search for lower states in our DFT code, 5 runs (288 to 290 atoms): 62 to 84 s each on one H200.", "HISS single point with a search for lower states in our DFT code, 4 runs (288 to 289 atoms): 77 to 100 s each on one H200.", "TASK single point with a search for lower states in our DFT code, 4 runs (288 to 289 atoms): 196 to 382 s each on 32 vCPUs (AMD EPYC).", "relaxations with a learned potential, and not DFT, 7 runs (289 to 290 atoms): 6 to 14 s each on one shared H100.", "HSE06 single point with a search for lower states in our DFT code (289 atoms): 4,967 s on 60 vCPUs (Intel Xeon).", "HISS single point with a search for lower states in our DFT code (289 atoms): 109 s on one H100.", "r²SCAN displacements of hydrogen in our DFT code (289 atoms): 1,018 s on 16 vCPUs (Intel Xeon)."]}